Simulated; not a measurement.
{"formula": "NH4FeCl3", "space_group": "P1", "property": "electric field gradients and quadrupole couplings", "method": {"name": "r²SCAN+U+rVV10 (U = 2.5 eV on Fe)", "program": "dft", "known_error": "In our tests on 74 crystals, none a known magnet or with a U, 83 quadrupole couplings lay typically 10% from the measured ones, but small ones can be far off, and in four salts with nearly degenerate d orbitals Fe's Mössbauer splittings were mostly 1.6 to 3 times too large."}, "notes": ["The gradients are for atoms at rest. Vzz is the tensor's principal value of largest size. A coupling is the size of eQVzz/h, for the isotope's tabulated quadrupole moment Q (Stone, IAEA, INDC(NDS)-0833, 2021). A site's number counts its element's sites in the structure's order.", "The gradients are those of the magnetic state, whose order, uneven filling of the orbitals or slight distortion can give a site a gradient or an asymmetry that the structure's symmetry forbids. Where it makes a site's atoms differ, the largest is given. An NQR line leaves out the hyperfine field of that order, which would split it.", "Our tests had no ²H, and no ¹⁴N in a molecule. Where water or a CH₃, NH₃ or NH₄ group turns, a measured coupling is an average, and can be far smaller.", "The remaining notes are on the crystal's structure and ground state.", "In our tests on five chlorides and bromides, the gap in r²SCAN with a U was up to 1.5 eV too narrow.", "r²SCAN+U+rVV10 can choose the wrong magnetic order, or give one to a crystal that really has none.", "With a U, an order of the d orbitals can distort a crystal far more than it really does."], "caution": "The crystal's structure or ground state is in some doubt; see the notes after the results.", "values": {"sites": {"N1": {"Vzz_1e21_V_per_m2": -0.29, "asymmetry": 0.55, "isotope": "14N", "quadrupole_coupling_size_MHz": 0.143, "highest_NQR_line_MHz": 0.126}, "N2": {"Vzz_1e21_V_per_m2": 0.43, "asymmetry": 0.66, "isotope": "14N", "quadrupole_coupling_size_MHz": 0.215, "highest_NQR_line_MHz": 0.196}, "H1": {"Vzz_1e21_V_per_m2": 3.12, "asymmetry": 0.01, "isotope": "2H", "quadrupole_coupling_size_MHz": 0.216, "highest_NQR_line_MHz": 0.162}, "H2": {"Vzz_1e21_V_per_m2": 3.22, "asymmetry": 0.01, "isotope": "2H", "quadrupole_coupling_size_MHz": 0.223, "highest_NQR_line_MHz": 0.167}, "H3": {"Vzz_1e21_V_per_m2": 2.83, "asymmetry": 0.01, "isotope": "2H", "quadrupole_coupling_size_MHz": 0.196, "highest_NQR_line_MHz": 0.147}, "H4": {"Vzz_1e21_V_per_m2": 2.9, "asymmetry": 0.01, "isotope": "2H", "quadrupole_coupling_size_MHz": 0.2, "highest_NQR_line_MHz": 0.15}, "H5": {"Vzz_1e21_V_per_m2": 3.05, "asymmetry": 0.0, "isotope": "2H", "quadrupole_coupling_size_MHz": 0.211, "highest_NQR_line_MHz": 0.158}, "H6": {"Vzz_1e21_V_per_m2": 3.07, "asymmetry": 0.01, "isotope": "2H", "quadrupole_coupling_size_MHz": 0.212, "highest_NQR_line_MHz": 0.16}, "H7": {"Vzz_1e21_V_per_m2": 2.98, "asymmetry": 0.0, "isotope": "2H", "quadrupole_coupling_size_MHz": 0.206, "highest_NQR_line_MHz": 0.155}, "H8": {"Vzz_1e21_V_per_m2": 2.87, "asymmetry": 0.0, "isotope": "2H", "quadrupole_coupling_size_MHz": 0.198, "highest_NQR_line_MHz": 0.149}, "Fe1": {"Vzz_1e21_V_per_m2": 17.8, "asymmetry": 0.13}, "Fe2": {"Vzz_1e21_V_per_m2": 18.7, "asymmetry": 0.35}, "Cl1": {"Vzz_1e21_V_per_m2": -6.16, "asymmetry": 0.47, "Vzz_axis": "at 88° to its shortest bond (to Fe)", "isotope": "35Cl", "quadrupole_coupling_size_MHz": 12.2, "highest_NQR_line_MHz": 6.3}, "Cl2": {"Vzz_1e21_V_per_m2": -4.48, "asymmetry": 0.56, "Vzz_axis": "towards a neighbouring H", "isotope": "35Cl", "quadrupole_coupling_size_MHz": 8.84, "highest_NQR_line_MHz": 4.65}, "Cl3": {"Vzz_1e21_V_per_m2": -4.94, "asymmetry": 0.64, "Vzz_axis": "at 14° to the line to its nearest atom, an H", "isotope": "35Cl", "quadrupole_coupling_size_MHz": 9.75, "highest_NQR_line_MHz": 5.2}, "Cl4": {"Vzz_1e21_V_per_m2": -5.05, "asymmetry": 0.58, "Vzz_axis": "at 14° to the line to its nearest atom, an H", "isotope": "35Cl", "quadrupole_coupling_size_MHz": 9.98, "highest_NQR_line_MHz": 5.26}, "Cl5": {"Vzz_1e21_V_per_m2": -4.73, "asymmetry": 0.55, "Vzz_axis": "towards a neighbouring H", "isotope": "35Cl", "quadrupole_coupling_size_MHz": 9.35, "highest_NQR_line_MHz": 4.9}, "Cl6": {"Vzz_1e21_V_per_m2": -5.4, "asymmetry": 0.49, "Vzz_axis": "towards a neighbouring H", "isotope": "35Cl", "quadrupole_coupling_size_MHz": 10.7, "highest_NQR_line_MHz": 5.55}}}, "structure": {"cell": {"a": 6.003, "b": 6.937, "c": 6.94, "alpha": 60.82, "beta": 87.74, "gamma": 87.46}, "sites": [["N", "1a", 0, 0, 0], ["N", "1a", 0.4901, 0.3248, 0.3237], ["H", "1a", 0.1703, 0.9979, 0.982], ["H", "1a", 0.3677, 0.2325, 0.4324], ["H", "1a", 0.4678, 0.3361, 0.1717], ["H", "1a", 0.4871, 0.4799, 0.3094], ["H", "1a", 0.6417, 0.2474, 0.3822], ["H", "1a", 0.9367, 0.1361, 0.8641], ["H", "1a", 0.9425, 0.8576, 0.0105], ["H", "1a", 0.9587, 0.0079, 0.1417], ["Fe", "1a", 0.2196, 0.6602, 0.6626], ["Fe", "1a", 0.7195, 0.6625, 0.6608], ["Cl", "1a", 0.4412, 0.848, 0.7998], ["Cl", "1a", 0.4802, 0.332, 0.8479], ["Cl", "1a", 0.4883, 0.7978, 0.3353], ["Cl", "1a", 0.9487, 0.5296, 0.9854], ["Cl", "1a", 0.9578, 0.9948, 0.4738], ["Cl", "1a", 0.9966, 0.4769, 0.5206]], "relaxed_in": "r²SCAN+U+rVV10 (U = 2.5 eV on Fe)", "starting_structure": "a calculated one from the Open Quantum Materials Database"}, "ground_state": {"method": "r²SCAN+U+rVV10", "program": "dft", "energy_above_hull_meV_per_atom": 0, "magnetic_order": "antiferromagnetic"}, "notes_on_the_results": {"notes": ["By Löwdin's projections, Cl1's p orbital along the axis of Vzz holds 1.95 electrons, and the two across it 1.85 each on average; Cl4's p orbital along the axis of Vzz holds 1.93 electrons, and the two across it 1.86 each on average; Cl6's p orbital along the axis of Vzz holds 1.93 electrons, and the two across it 1.86 each on average. These counts move charge from anions to cations, so they compare only between sites with like neighbours, and to about 0.03 electron. In our tests an imbalance of under 0.2 electron followed the gradient poorly.", "The remaining notes are on the crystal's structure and ground state.", "The crystal's relaxation began in space group P6_3 with 18 atoms in the primitive cell, and didn't keep that symmetry.", "The electrons with a U may settle in several states, and this is the lowest that a search found in this cell."]}, "run_times": {"this_property": ["r²SCAN+U+rVV10 single point with electric field gradients (36 atoms, 90 k-points, spin-polarised): 1.8 min on 16 vCPUs (Intel Xeon).", "r²SCAN+U+rVV10 single point (36 atoms, 90 k-points, spin-polarised): 2.7 min on 16 vCPUs (Intel Xeon).", "Together these used 72 vCPU-minutes."]}}